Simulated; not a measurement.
{"formula": "TaNbZn4", "space_group": "F-43m", "property": "Bader charges", "method": {"name": "r²SCAN, with Bader's analysis of the density", "program": "our DFT code", "known_error": "In our tests on over 100 crystals, our DFT code's and VASP's mean charges of an element differed by 0.01 e in the median, and by about 0.3 e at most, in perchlorates, where our DFT code's match a calculation with all the electrons."}, "notes": ["A Bader charge is not an oxidation state: in a salt it's usually smaller, and in an alloy it also counts how the atoms share the space.", "Our own script averages the atoms' charges, and gives any maximum of the density on a bond between two like atoms of a non-metal or metalloid to those atoms.", "Electrons between the atoms, as in an electride, count as an atom's unless the density has a maximum there.", "The values leave out spin–orbit coupling."], "structure": {"cell": {"a": 7.053}, "sites": [["Ta", "4a", 0, 0, 0], ["Nb", "4c", 0.25, 0.25, 0.25], ["Zn", "16e", 0.625, 0.625, 0.625]], "relaxed_in": "r²SCAN", "starting_structure": "a calculated one from the Alexandria database"}, "values": {"mean_charges_e": {"Ta": 0.61, "Nb": 0.7, "Zn": -0.33}, "mean_basin_volumes_Å3": {"Ta": 17.5, "Nb": 16.4, "Zn": 13.5}}, "ground_state": {"method": "r²SCAN", "program": "our DFT code", "energy_above_hull_meV_per_atom": 2, "magnetic_order": "none"}, "run_times": {"this_property": ["Our DFT code, r²SCAN single point with Bader charges (6 atoms, 1,024 k-points): 20 s on 4 vCPUs (AMD EPYC)."]}}